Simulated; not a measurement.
{"conductor": "Os (hcp)", "space_group": "P6_3/mmc (194)", "shape": "a free-standing wire along [2-1-10]", "atoms_in_the_bare_cut's_repeat": "Os14", "nominal_diameter_nm_at_r²SCAN's_lattice": 0.96, "series": ["The wires of Os (hcp) along [2-1-10]"], "about": "The ballistic conductance counts the channels that are open along the current, with the atoms at rest. It's the most that this perfect periodic structure could pass, with ideal contacts, and isn't a resistivity: a real line conducts far less once it's longer than a mean free path, and roughness can scatter its surface's states most.", "method": "Plane-wave PAW DFT in VASP, in r²SCAN, PBEsol, RPBE and PBEsol+SOC, at 450 eV, with the datasets Os, about 11 Å of vacuum and no dipole correction. The structure is r²SCAN's, and in PBEsol and RPBE it's scaled evenly to that method's own bulk volume, without being relaxed again. PBEsol+SOC adds spin–orbit coupling to PBEsol's converged potential, without further self-consistency. The self-consistent run, which gives the work function, has a Gaussian smearing of 0.06 eV, and k-points that span 60 Å or more. In its fixed potential we took the bands and their slopes at 69 k-points in r²SCAN, on a mesh that is 3 times as fine near the Fermi level. Our own script then continued each level linearly across its cell of that mesh, found the chemical potential at 300 K, and averaged the number of open channels over the electrons' energies. The bulk's values are calculated likewise, along the same direction. The nominal diameter and cross-section are those of a cylinder that holds the conductor's atoms at the bulk's mean volume for an atom. The excess energy is at 0 K, over as much of the bulk crystal as its atoms make. 1 fΩ m² is 10⁻¹⁵ Ω m², and one quantum is 77.5 µS.", "structure_found_by": "Of the round cuts of about this diameter through the crystal, we took the one that breaks the fewest bonds for its girth, by a count of bonds and not by DFT. It keeps r²SCAN's bulk lattice along its axis, in the shortest repeat. PBEsol relaxed all its atoms, both as cut and from a shaken start with no symmetry. The shaken one ended no lower, to within 6 meV, so r²SCAN then relaxed the other. Longer repeats and other packings weren't searched, so it needn't be the lowest form, and a real wire might reconstruct or break up. r²SCAN's relaxation has 0.1 eV of smearing, and k-points that span 40 Å or more. With those it also tried a start with parallel moments and one with mixed signs. No moment of 0.1 μB stayed that lowers the cell by 3 meV. r²SCAN's final run at that structure had no spin and a conductance along [2-1-10] of 1.68 per fΩ m². Another start ended 5 meV lower, with a largest moment of 0.21 μB and a conductance along [2-1-10] of 1.59 per fΩ m². On k-points that span 150 Å, a new start gained 4.1 meV at best. We then relaxed it once more, from that other start, with those k-points and the final run's smearing, and with each stage taking the last one's density. It then lay 5 meV below the first of those two states. The results are all at this last structure, where the other methods start from its moments, and take a start from larger ones only if it ends over 3 meV lower. Another magnetic order may be lower still.", "tests": "Our sums gave free electrons' exact conductance within 1% in one, two and three dimensions, but they can miscount at a node or a small gap, usually upwards, unless the mesh there is very fine. Several metals' bulk conductances are within about 1% of those that a second code, our DFT code, gave by another method, and CoSi's and CuAl2's within 3%. A finer mesh moved most tested bulks' by at most about 1%. In six wires, of Cu, Ru, Mo, NiAl, CoSi and NbAs, a cutoff of 600 eV, 5 Å more vacuum or denser k-points in the self-consistent run moved r²SCAN's conductance by at most 1.3%, its excess energy by 0.2% and its work function by 0.09 eV (2%). Two other settings matter more. ", "lab_check": "The conductance hasn't been checked against measurements. The work functions missed our check, on 24 clean faces of ten elements, in films of 1.5 nm or more, against Derry, Kern and Worth's recommended values (as arXiv:1902.07811 quotes them). On average r²SCAN's were 0.28 eV (5.9%) off, PBEsol's 0.20 eV (4.2%) and RPBE's 0.41 eV (8.7%), mostly too low, where our mark was 5%. Their changes between faces were 38 to 43% off, against a mark of 35%, though about 89% had the right sign.", "doubts": ["Some of these results are doubtful; see the notes after them."], "results": {"r²SCAN": {"ballistic_conductance_along": {"[2-1-10]": {"in_quanta_of_2e2_over_h": 14.8, "per_area_of_the_cross_section_per_fOhm_m2": 1.59, "the_bulk's_per_fOhm_m2": 1.17, "over_the_bulk's": 1.36, "quanta_with_the_chemical_potential_shifted_by_eV": {"-0.2": 13.8, "-0.1": 14.8, "+0.1": 15.1, "+0.2": 14.8}, "percent_in_the_up_spin": 51, "conductivity_over_the_bulk's_if_all_states_had_one_lifetime": 0.838}}, "density_of_states_at_the_chemical_potential_per_eV_and_atom_of_the_conductor": 1.05, "the_bulk's_density_of_states": 0.577, "work_function_eV": 4.97, "excess_energy_eV_per_atom": 1.411, "excess_energy_per_nominal_surface_J_m2": 3.85, "moments_in_the_atoms'_spheres_muB": {"least": 0.0, "most": 0.21, "sum": 0.68}}, "PBEsol": {"lengths_scaled_by": 0.9967, "ballistic_conductance_along": {"[2-1-10]": {"in_quanta_of_2e2_over_h": 15.8, "per_area_of_the_cross_section_per_fOhm_m2": 1.72, "the_bulk's_per_fOhm_m2": 1.19, "over_the_bulk's": 1.45, "quanta_with_the_chemical_potential_shifted_by_eV": {"-0.2": 13.8, "-0.1": 14.9, "+0.1": 15.5, "+0.2": 14.3}, "conductivity_over_the_bulk's_if_all_states_had_one_lifetime": 0.875}}, "density_of_states_at_the_chemical_potential_per_eV_and_atom_of_the_conductor": 1.17, "the_bulk's_density_of_states": 0.59, "work_function_eV": 5.05, "excess_energy_eV_per_atom": 1.472, "excess_energy_per_nominal_surface_J_m2": 4.04, "moments_in_the_atoms'_spheres_muB": "none"}, "RPBE": {"lengths_scaled_by": 1.0085, "ballistic_conductance_along": {"[2-1-10]": {"in_quanta_of_2e2_over_h": 15.7, "per_area_of_the_cross_section_per_fOhm_m2": 1.66, "the_bulk's_per_fOhm_m2": 1.17, "over_the_bulk's": 1.42, "quanta_with_the_chemical_potential_shifted_by_eV": {"-0.2": 13.9, "-0.1": 14.6, "+0.1": 15.3, "+0.2": 14.2}, "conductivity_over_the_bulk's_if_all_states_had_one_lifetime": 0.846}}, "density_of_states_at_the_chemical_potential_per_eV_and_atom_of_the_conductor": 1.24, "the_bulk's_density_of_states": 0.629, "work_function_eV": 4.81, "excess_energy_eV_per_atom": 1.242, "excess_energy_per_nominal_surface_J_m2": 3.33, "moments_in_the_atoms'_spheres_muB": "none"}, "PBEsol+SOC": {"lengths_scaled_by": 0.9967, "ballistic_conductance_along": {"[2-1-10]": {"in_quanta_of_2e2_over_h": 13.2, "per_area_of_the_cross_section_per_fOhm_m2": 1.44, "the_bulk's_per_fOhm_m2": 1.13, "over_the_bulk's": 1.27, "quanta_with_the_chemical_potential_shifted_by_eV": {"-0.2": 12.1, "-0.1": 13.2, "+0.1": 13.2, "+0.2": 13.3}, "conductivity_over_the_bulk's_if_all_states_had_one_lifetime": 0.773}}, "density_of_states_at_the_chemical_potential_per_eV_and_atom_of_the_conductor": 1.01, "the_bulk's_density_of_states": 0.603}}, "agreement_on_the_conductance_per_area": {"[2-1-10]": {"range_across_methods_as_percent_of_their_mean": 17, "it_is": "above the bulk's in every method"}}, "inside_the_wire": {"about": "In r²SCAN. The shares of the conductance along [2-1-10] weigh each state by its projections on the atoms' spheres, which favour d orbitals.", "a_bond_joins_atoms_of_the_ideal_cut_within_A": 3.21, "percent_of_the_bulk's_bonds_lost": 25, "mean_change_in_a_bond's_length_percent": -1.9, "widest_distance_across_between_nuclei_A": 8.7, "percent_of_atoms_that_lost_a_bond": 71, "percent_of_the_conductance_on_those": 80}, "structure_in_r²SCAN": {"repeat_A": [[2.7405, 0.0, 0.0]], "currents'_directions": {"[2-1-10]": [1.0, 0.0, 0.0]}, "atoms_A": [["Os", 1.37, 4.228, 7.612], ["Os", 1.37, 5.822, 9.795], ["Os", 0.0, 6.628, 7.622], ["Os", 0.0, 3.422, 9.785], ["Os", 1.37, 5.796, 5.546], ["Os", 1.37, 4.254, 11.861], ["Os", 0.0, 8.085, 9.692], ["Os", 0.0, 1.965, 7.715], ["Os", 0.0, 3.553, 5.537], ["Os", 0.0, 6.497, 11.87], ["Os", 1.37, 8.903, 7.64], ["Os", 1.37, 1.147, 9.767], ["Os", 0.0, 8.06, 5.577], ["Os", 0.0, 1.99, 11.83]], "their_moments_muB": [0.03, 0.03, 0.0, 0.0, 0.02, 0.02, 0.06, 0.06, 0.21, 0.21, 0.02, 0.02, 0.0, 0.0]}, "notes_on_the_results": {"doubts": ["It has moments in r²SCAN, unlike the bulk in these runs. r²SCAN tends to overestimate a metal's moments, so they may be too large or spurious.", "The methods differ by over half on the largest moment, which is part of their spread.", "In r²SCAN two starts ended in different states of the spins, and this is the lowest that we found."]}, "run_times": ["r²SCAN relaxation of a bulk crystal, in VASP, 2 runs (2 atoms): 18 to 80 s each on 16 vCPUs (AMD EPYC, Intel Xeon).", "r²SCAN bands of a bulk crystal, in VASP (2 atoms): 145 s on 16 vCPUs (AMD EPYC).", "PBEsol relaxation of a bulk crystal, in VASP, 2 runs (2 atoms): 9 to 31 s each on 16 vCPUs (AMD EPYC, Intel Xeon).", "PBEsol bands of a bulk crystal, in VASP (2 atoms): 44 s on 16 vCPUs (Intel Xeon).", "RPBE relaxation of a bulk crystal, in VASP, 2 runs (2 atoms): 13 to 30 s each on 16 vCPUs (AMD EPYC, Intel Xeon).", "RPBE bands of a bulk crystal, in VASP (2 atoms): 77 s on 16 vCPUs (AMD EPYC).", "PBEsol bands with spin–orbit coupling of a bulk crystal, in VASP (2 atoms): 180 s on 16 vCPUs (Intel Xeon).", "PBEsol relaxation of a wire, in VASP, 2 runs (14 atoms): 144 to 181 s each on 32 vCPUs (AMD EPYC, Intel Xeon).", "r²SCAN relaxation of a wire, in VASP (14 atoms): 152 s on 32 vCPUs (AMD EPYC).", "r²SCAN single point of a wire, in VASP, 7 runs (14 atoms): 184 to 1,317 s each on 32 vCPUs (AMD EPYC, Intel Xeon).", "r²SCAN bands of a wire, in VASP, 2 runs (14 atoms): 1,203 to 2,663 s each on 32 vCPUs (AMD EPYC).", "r²SCAN single point of a bulk crystal, in VASP (2 atoms): 87 s on 16 vCPUs (AMD EPYC).", "PBEsol bands of a wire, in VASP, 2 runs (14 atoms): 364 to 1,259 s each on 32 vCPUs (Intel Xeon).", "PBEsol single point of a bulk crystal, in VASP (2 atoms): 45 s on 16 vCPUs (Intel Xeon).", "RPBE bands of a wire, in VASP, 2 runs (14 atoms): 471 to 627 s each on 32 vCPUs (AMD EPYC, Intel Xeon).", "RPBE single point of a bulk crystal, in VASP (2 atoms): 38 s on 16 vCPUs (AMD EPYC).", "PBEsol bands with spin–orbit coupling of a wire, in VASP, 2 runs (14 atoms): 1,784 to 2,289 s each on 32 vCPUs (AMD EPYC, Intel Xeon).", "r²SCAN relaxation and then bands of a wire, in VASP (14 atoms): 3,873 s on 32 vCPUs (AMD EPYC).", "PBEsol single point of a wire, in VASP (14 atoms): 101 s on 32 vCPUs (AMD EPYC).", "RPBE single point of a wire, in VASP (14 atoms): 290 s on 32 vCPUs (AMD EPYC)."]}